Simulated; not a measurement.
{"material": "amorphous Hf₇₄Al₂₆ oxynitride with 34% N", "nominal_atomic_percent": {"Al": 10.01, "Hf": 28.48, "N": 20.91, "O": 40.6}, "how_its_cells_were_made": "The learned potential PET-MAD-S 1.6 cooled 6 melts of about 100 atoms (starting temperature 4200 to 4500 K) at 93 to 98 K/ps, with its pressure corrected to DFT's, to 45% of their starting temperature, and then to 300 K in a few ps. VASP, in r²SCAN+rVV10 without spin, then relaxed each glass's atoms and volume at 0 K. Springs kept the hot anions from pairing. So fast a quench leaves more disorder than a real glass has, and the composition may really crystallise or unmix.", "cells": 6, "density": {"method": "The volume that VASP's r²SCAN+rVV10 gave after the learned potential's quench.", "known_error": "It was 4% from the measured density (root mean square) in 45 oxide glasses and dense films.", "g_per_cm3": 8.6}, "thermal_conductivity": {"method": "Calculated by the harmonic theory of Allen and Feldman, in r²SCAN+rVV10 without spin, by our plane-wave PAW DFT code. That relaxed each cell's atoms again at its volume, to 0.003 eV/Å, and found its force constants by perturbation theory, at 500 eV and Γ. They were interpolated to 4×4×4 wavevectors, with the long-ranged forces of the Born charges. A mode's diffusivity sums its couplings to the others by the heat flux, and we gave that sum's delta function a Gaussian's standard deviation of 1.2 to 1.3 meV, which is four spacings of the lower half of the modes. The modes have Bose–Einstein statistics, and the structure is frozen at every temperature. Anharmonicity, the long free paths of sound waves, any electrons' heat and a film's interfaces are left out.", "known_error": "It usually reads low, and it failed its check on films. For about 55 bulk oxide glasses at room temperature, it gave a median 0.8 of the measured value, and 0.65 to 1.1 for eight in ten. About a quarter of those were measured as diffusivities, which we multiplied by our own heat capacities. For 19 oxide and nitride films the median was 0.8 too, but that range was 0.5 to 1.6, and it predicted the changes between one laboratory's films no better than assuming none. In–Zn and In–Ga–Zn oxides read 0.45 to 0.75, and no oxide of Hf or Zr could be checked. Other temperatures are nearly unchecked, and the cold values can be much lower still, as Si₃N₄'s was at 100 K.", "numerical_tests": "In tests on three to fourteen oxide cells each, other k-points, a higher cutoff or HSE06 moved the value at 300 K by under 2%. Twice the atoms moved Al₂O₃'s by 2%, and SiO₂'s by −1 ± 8%. VASP's force constants, with our own sum, agreed within 3% in two cells.", "at_300_k_w_per_m_k": 0.79, "its_standard_error_over_the_cells": 0.009, "by_cell_at_300_k_w_per_m_k": {"1": 0.763, "2": 0.786, "3": 0.793, "4": 0.804, "5": 0.824, "6": 0.772}, "thermal_diffusivity_at_300_k_mm2_per_s": 0.318, "by_temperature_w_per_m_k": {"100 K": 0.372, "150 K": 0.518, "200 K": 0.635, "250 K": 0.724, "300 K": 0.79, "400 K": 0.876, "500 K": 0.925, "600 K": 0.955}}, "minimum_thermal_conductivity": {"method": "Cahill and Pohl's formula, for comparison, with the speeds of sound from Voigt's averages of VASP's r²SCAN+rVV10 elastic constants. For those a learned potential proposed how the ions follow a strain.", "known_error": "For about 75 oxides and nitrides, the value at 300 K was a median 1.0 times the measured one, and 0.7 to 1.6 for eight in ten. Such cells' Young's moduli average about a fifth under the measured ones, so the speeds are probably a tenth low.", "longitudinal_and_transverse_speeds_km_per_s": [5.06, 2.7], "at_300_k_w_per_m_k": 0.98, "at_high_temperature_w_per_m_k": 1.1}, "thermodynamics": {"method": "Our harmonic sums over the same r²SCAN+rVV10 modes of our DFT code, at constant volume.", "known_error": "They weren't checked against measurements. They leave out anharmonicity, expansion, the glass transition and the configurational entropy.", "heat_capacity_j_per_g_k": {"100 K": 0.118, "150 K": 0.175, "200 K": 0.223, "250 K": 0.261, "300 K": 0.289, "400 K": 0.326, "500 K": 0.347, "600 K": 0.361}, "vibrational_entropy_at_300_k_j_per_k_and_mole_of_atoms": 19.0, "zero_point_energy_mev_per_atom": 73.0}, "vibrations": {"method": "Our sums over the same harmonic r²SCAN+rVV10 modes and Allen–Feldman diffusivities of our DFT code, with the cells pooled. A participation ratio is 1 where all atoms share a mode's energy equally.", "known_error": "They weren't checked against measurements. In four cells of various glasses, VASP's wavenumbers agreed within about 5 cm⁻¹ (root mean square). So small a cell describes the lowest band poorly, and overstates a localised mode's participation ratio.", "columns": ["per cent of the modes", "their mean diffusivity in mm²/s", "per cent of the conductivity at 300 K", "their mean participation ratio at Γ", "per cent of the infrared intensity at Γ, by the Born charges of every cell"], "by_wavenumber_per_cm": {"0 to 50": [1.6, 0.835, 5.7, 0.18, 0.2], "50 to 100": [7.8, 0.451, 14.9, 0.21, 0.9], "100 to 150": [10.1, 0.354, 14.9, 0.23, 1.5], "150 to 200": [8.1, 0.295, 9.7, 0.29, 2.7], "200 to 250": [6.9, 0.247, 6.6, 0.33, 5.9], "250 to 300": [6.2, 0.263, 6.1, 0.34, 8.7], "300 to 350": [6.4, 0.285, 6.4, 0.33, 8.9], "350 to 400": [6.5, 0.29, 6.3, 0.33, 9.8], "400 to 450": [6.3, 0.302, 5.9, 0.33, 10.3], "450 to 500": [6.6, 0.304, 5.7, 0.32, 11.7], "500 to 550": [6.3, 0.287, 4.7, 0.31, 9.1], "550 to 600": [5.6, 0.28, 3.7, 0.28, 9.0], "600 to 650": [4.8, 0.266, 2.7, 0.27, 6.6], "650 to 700": [4.3, 0.294, 2.4, 0.28, 4.5], "700 to 750": [4.2, 0.276, 2.0, 0.25, 3.2], "750 to 800": [3.4, 0.241, 1.3, 0.2, 2.8], "800 to 850": [2.9, 0.192, 0.7, 0.12, 2.4], "850 to 900": [1.7, 0.111, 0.2, 0.07, 1.4], "900 to 950": [0.4, 0.037, 0.0, 0.04, 0.4], "950 to 1000": [0.1, 0.018, 0.0, 0.01, 0.1]}}, "dielectric_response": {"method": "Perturbation theory in r²SCAN+rVV10 by our DFT code, on a shifted 2×2×2 mesh, with the ions' part from the harmonic modes at Γ. One soft mode can dominate that part in a cell, so these are medians over every cell.", "known_error": "These weren't themselves checked against measurements. In 356 oxide cells both constants were a median 2% above those of a method in VASP, whose static constant erred by about 25% against measured oxides. That one was 1.6 to 1.8 times too high for five of nine films with much La or Zr, and only 0.4 to 0.6 of the four highest measured constants, those of Nb₂O₅, SrTa₂O₆, LaLuO₃ and a bismuth borate.", "electronic_dielectric_constant": 5.03, "static_dielectric_constant": 22.0, "mean_born_charges_e": {"Al": 2.9, "Hf": 4.81, "N": -3.05, "O": -2.53}}, "run_times": ["r²SCAN+rVV10 relaxation, perturbation theory with a field and Allen–Feldman sums in our DFT code, 6 runs (96 to 104 atoms): 631 to 999 s each on 16 vCPUs (AMD EPYC)."]}